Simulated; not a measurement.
{"formula": "LiBaGaF6", "space_group": "P312", "property": "relaxed structure and formation energy", "method": {"name": "r²SCAN", "program": "dft", "known_error": "On oxides and halides in our tests, it missed measured formation enthalpies by 0.07 eV per atom and volumes by 1% on average. Its competing phases and elements may have used any of our builds. Put on one zero, their energies agreed within 0.13 meV per atom in nine of ten, but about one magnetic run in fifty ended in another state."}, "notes": ["A learned potential took the relaxation's first steps, and DFT finished it. No distortion of lower symmetry was looked for, except any that an order of spins or orbitals brings, so the crystal may be unstable against one.", "The hull is built from a list of measured and predicted phases of these elements, in the same method. Most of those were relaxed by a learned potential and then loosely by DFT, which in a few left the potential's cell as it was.", "The formation energy is relative to bcc Li, bcc Ba, α-Ga and F₂ molecules.", "Our list of phases has no other structure of this formula, so none was compared.", "The gap of a halide in r²SCAN is typically 25 to 35% too narrow, by our tests."], "structure": {"cell": {"a": 5.213, "c": 5.545}, "sites": [["Li", "1a", 0, 0, 0], ["Ba", "1d", "1/3", "2/3", 0.5], ["Ga", "1e", "2/3", "1/3", 0], ["F", "6l", 0.3516, 0.0578, 0.8028]], "relaxed_in": "r²SCAN", "before_relaxation": {"source": "a calculated one from the Alexandria database", "space_group": "P312", "cell": {"a": 5.326, "c": 5.572}, "sites": [["Li", "1a", 0, 0, 0], ["Ba", "1d", "1/3", "2/3", 0.5], ["Ga", "1e", "2/3", "1/3", 0], ["F", "6l", 0.3531, 0.0582, 0.8009]]}}, "values": {"formation_energy_eV_per_atom": -3.435, "energy_above_hull_meV_per_atom": 14, "cohesive_energy_eV_per_atom": 4.74, "band_gap_eV": 7.28, "gap_is_direct": false, "least_direct_gap_eV": 7.35, "density_g_per_cm3": 4.17, "volume_Å3_per_atom": 14.5, "magnetic_order": "none", "dimensions_of_bonding": 3, "is_polar": false, "nearest_neighbours_Å": {"Ga–F": 1.9, "Li–F": 2.02, "Ba–F": 2.61}, "neighbours": {"Li": "6 F at 2.02 Å [LiF₆ octahedron, angles 77 to 98°]", "Ba": "6 F at 2.61 Å [BaF₆ octahedron, angles 83 to 100°]", "Ga": "6 F at 1.90 Å [GaF₆ octahedron, angles 83 to 98°]", "F": "1 Ga at 1.90 Å, 1 Li at 2.02 Å and 1 Ba at 2.61 Å"}, "shortest_distances_of_other_pairs_Å": {"Li–Ga": 3.01}, "lowest_mixture_of_other_formulas": [{"formula": "BaGaF5", "space_group": "P2_12_12_1", "share_of_atoms": 0.778, "formation_energy_eV_per_atom": -3.528, "structure_is_from": "the Materials Project"}, {"formula": "LiF", "space_group": "Fm-3m", "share_of_atoms": 0.222, "formation_energy_eV_per_atom": -3.171, "structure_is_from": "the Materials Project"}], "energy_above_that_mixture_meV_per_atom": 14}, "notes_on_the_results": {"notes": ["Through its 6 F, Li shares edges with 3 Ga, and corners with 6 Ba. Through its 6 F, Ba shares corners with 6 Li and 6 Ga. Through its 6 F, Ga shares edges with 3 Li, and corners with 6 Ba.", "The relaxed crystal is itself among the listed phases, one from Alexandria.", "No moments survive from a start with parallel spins.", "The band gap is indirect, from a point near k = (0.24, −0.08, 0.07) to Γ. The least direct gap lies at Γ. Here k is in the reciprocal axes of the conventional cell."]}, "run_times": {"relaxation_and_ground_state": ["The learned potential PET-MAD, first guess at the structure, which DFT may not use (9 atoms): 13 s on 4 vCPUs (AMD EPYC).", "r²SCAN single point, 2 runs (9 atoms): 8 s (81 k-points, spin-polarised) and 10 s (7×7×7 k-mesh) on 4 vCPUs (AMD EPYC).", "r²SCAN relaxation (9 atoms, 81 k-points, 5 steps): 8 s on 4 vCPUs (AMD EPYC).", "r²SCAN single point with band energies, 3 runs (9 atoms, 81 k-points): from 7 s (bands at 15 k-points) to 10 s (bands at 66 k-points) on 4 vCPUs (AMD EPYC), summing to 24 s.", "Together these used 4.2 vCPU-minutes."]}}